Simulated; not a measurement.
{"film": "amorphous In–Ga–Zn oxide (In:Ga:Zn = 5:1:6)", "defect": "one H in an oxygen vacancy", "method": "Plane-wave PAW DFT in VASP 6.6.1, with the potentials In_d, Ga_d_GW, Zn, O and H, at 450 eV, in a periodic amorphous cell of about 72 metal atoms, made self-consistent at the one k-point (¼, ¼, ¼). Each run begins with a rough one in PBEsol, which in a charged cell gives a BRMIX warning, as it starts from neutral atoms. Every run is a single point at a structure that r²SCAN relaxed in our DFT code, in a cell that a learned potential had quenched. A defect's structure is a minimum from a search about one site. It needn't be the lowest there, nor its charge the stable one. The cell has one defect for about 100 O, and a uniform background cancels any charge. Its O are matched to the perfect film's by the least movement, which also names any vacant site, and a distance from the defect is from the nearest of that site and its H. r²SCAN and LAK are meta-GGAs, and HSE06 is a screened hybrid. A quadrupole coupling, as NMR sees it, is C_Q = eQV_zz/h, where V_zz is the largest principal value in size of the electric field gradient at the nucleus, with the atoms at rest and no spin. η is that tensor's asymmetry, from 0 to 1, and near 1 the sign of C_Q means little. Q is 2.85783 for ²H, −25.58 for ¹⁷O, 772 for ¹¹⁵In, 107 for ⁷¹Ga and 122 for ⁶⁷Zn, in mb (Pyykkö, Mol. Phys. 116, 1328, 2018), the last good to 8%. The cores are frozen, so their polarisation is left out. The atoms described are any H, any hydroxyl's O, the nearest metal to any H on metal and, where electrons are trapped, the nearby metal or pair of metals whose spheres gain most s electrons in r²SCAN. Beside an H, those must also match the metals that hold the electrons in our DFT code. If that leaves no O or no metal, the most changed one is added, which is that within 4 Å whose 1s level the defect moves most, up or down. In, Ga and Zn count as bonded to O within 2.65, 2.35 and 2.5 Å, and to H within 2.45, 2.2 and 2.25, and H to O within 1.3.", "film's_making": "The film is modelled by 7 cubic, periodic and stoichiometric cells of 162 atoms, with no surface and no hydrogen of their own. A learned potential cooled each from a melt, at 10 K/ps from 1,900 to 700 K, at no pressure. 1 more of this film's cells was dropped for beginning to crystallise. r²SCAN relaxed the cells to zero pressure, though a cube keeps a shear stress of about 1 GPa, and aged them: it put a vacancy (neutral, and +2) or a proton at each O, or a hydride beside each metal atom, relaxed, undid that and relaxed again, and kept any form that was over 0.04 eV lower with no O–O or metal–metal bond. A wider search can still find lower ones. A sputtered or ALD film isn't made so, and its structure may differ.", "known_errors": "Against PySCF's r²SCAN with all electrons in 11 small molecules, the gradients at In, Ga and Zn were on average 10 to 12% too small with the usual potentials, and 2 to 4% with semicore ones, which free the next s and p shells. With either they were about 4% too small at O, and 3% too large at H. In four cells of amorphous InGaZnO₄, semicore potentials raised In's by 10%, Ga's by 9% and Zn's by 4%. No value here is corrected for that. In five defects' cells with the usual potentials, a cutoff of 600 eV or four k-points moved an element's in r²SCAN by under 1% on average. No larger cell was tried, and no second code has repeated a film.", "lab_check": "Against seven measured couplings of Zn, Ga and O in crystalline oxides and hydroxides, r²SCAN's median miss was 20%, which misses our bar of 15%, LAK's 20% and HSE06's 18%. r²SCAN's were 20 to 26% too small at three Ga, 43% at the one Zn, and up to 17% too large at three O. With semicore potentials, which we tried afterwards, its median miss was 18%. We found none at In or H, or in a film.", "series": "Quadrupole couplings: single H atoms in oxygen vacancies in amorphous In–Ga–Zn oxide (In:Ga:Zn = 5:1:6)", "cell": {"name": "cell 6, site 130", "atoms_with_no_defect": "In30 Ga6 Zn36 O90", "side_Å": 12.75, "film's_density_g/cm³": 6.14}, "charge": "−1", "hydrogen_is": "H on metal", "metals_about_the_vacant_site_in_the_perfect_film": "InZn2", "atoms_within_4_Å_of_the_defect_or_described_below,_by_their_numbers_in_this_cell,_xyz_in_Å": "the vacant site: 0.46 -0.46 0.40; H 161: 0.00 0.00 0.00; Zn 56: -1.26 -1.00 -0.26; Zn 68: 0.30 1.51 0.59; In 15: 2.45 -1.49 -0.51; In 27: 2.61 0.10 1.91; O 150: -1.18 -2.52 1.22; Zn 61: 0.91 -2.46 2.28; O 146: 1.59 -3.12 0.56; O 78: 1.86 2.18 -0.39; O 137: 1.23 1.55 2.33; O 126: -0.86 -2.31 -1.54; O 149: -1.10 2.76 0.19; O 101: -2.97 -0.29 0.18; Zn 45: -1.60 -1.08 2.50; Zn 65: -2.55 1.52 0.88; O 105: 0.04 -1.14 3.51; O 95: -1.83 0.88 2.55; O 159: 2.11 -0.67 -2.42; Zn 39: 2.74 1.05 -1.74; In 7: -0.23 -3.96 -0.18; O 136: 2.70 -1.72 3.15; O 117: -2.56 1.31 -2.53; In 25: -0.11 0.99 3.98", "about_this_form": ["A wider search in r²SCAN has since found a lower form at this site and charge.", "Its H is bonded as at charge +1, and metals nearby trap the two further electrons. Except in Ga-rich films with no In, such forms nearly always lie over their site's form at +1 in HSE06, even with the Fermi level at the conduction edge."], "nuclei": [{"nucleus": "²H of atom 161", "is": "an H on metal", "neighbours_(and_how_many_O_each_metal_has)": "Zn at 1.63 Å (3 O), Zn at 1.65 Å (3 O); nearest O at 2.89 and 2.91 Å", "C_Q_MHz": {"r²SCAN": 0.085, "LAK": 0.087, "HSE06": 0.088}, "η": {"r²SCAN": 0.21, "LAK": 0.22, "HSE06": 0.21}}, {"nucleus": "¹⁷O of atom 137", "is": "the most changed O within 4 Å", "neighbours_(and_how_many_O_each_metal_has)": "Zn at 1.98 Å (3 O), In at 2.05 Å (3 O), In at 2.20 Å (6 O), Zn at 2.38 Å (5 O)", "from_the_defect_Å": 2.9, "in_the_perfect_film": "Zn at 1.99 Å (4 O), In at 2.08 Å (5 O), In at 2.23 Å (6 O), Zn at 2.27 Å (5 O)", "moved_from_there_Å": 0.25, "in_the_perfect_film_in_r²SCAN": {"C_Q_MHz": 4.47, "η": 0.7}, "C_Q_MHz": {"r²SCAN": -2.18, "LAK": -2.07, "HSE06": -2.35}, "η": {"r²SCAN": 0.72, "LAK": 0.7, "HSE06": 0.75}}, {"nucleus": "⁶⁷Zn of atom 56", "is": "the nearest metal to an H on metal", "neighbours": "O at 1.88, 1.90 and 2.13 Å; H at 1.63 Å; nearest metal Zn at 2.78 Å", "from_the_defect_Å": 1.63, "in_the_perfect_film": "O at 1.90, 1.92, 1.93 and 2.12 Å; nearest metal Zn at 2.77 Å", "moved_from_there_Å": 0.12, "in_the_perfect_film_in_r²SCAN": {"C_Q_MHz": 28.1, "η": 0.56}, "C_Q_MHz": {"r²SCAN": 28.7, "LAK": 29.3, "HSE06": 29.5}, "η": {"r²SCAN": 0.7, "LAK": 0.68, "HSE06": 0.71}}, {"nucleus": "¹¹⁵In of atom 27", "is": "a metal with a share of the trapped electrons", "neighbours": "O at 2.05, 2.18 and 2.21 Å; nearest metal In at 2.90 Å", "from_the_defect_Å": 2.69, "in_the_perfect_film": "O at 2.08, 2.11, 2.18, 2.24 and 2.38 Å; nearest metal Zn at 2.95 Å", "moved_from_there_Å": 2.15, "s_electrons_gained_in_r²SCAN": 0.17, "in_the_perfect_film_in_r²SCAN": {"C_Q_MHz": 296, "η": 0.33}, "C_Q_MHz": {"r²SCAN": -279, "LAK": -270, "HSE06": -294}, "η": {"r²SCAN": 0.73, "LAK": 0.87, "HSE06": 0.77}}, {"nucleus": "¹¹⁵In of atom 15", "is": "a metal with a share of the trapped electrons", "neighbours": "O at 2.10, 2.13, 2.22 and 2.27 Å; nearest metal Zn at 2.84 Å", "from_the_defect_Å": 2.43, "in_the_perfect_film": "O at 2.09, 2.09, 2.11, 2.13 and 2.29 Å; nearest metal Zn at 2.99 Å", "moved_from_there_Å": 0.54, "s_electrons_gained_in_r²SCAN": 0.1, "in_the_perfect_film_in_r²SCAN": {"C_Q_MHz": 207, "η": 0.51}, "C_Q_MHz": {"r²SCAN": 197, "LAK": 205, "HSE06": 209}, "η": {"r²SCAN": 0.41, "LAK": 0.38, "HSE06": 0.41}}], "other_atoms_within_4_Å": {"columns": "the atom (and its neighbours), its distance from the defect in Å, C_Q in MHz in the perfect film in r²SCAN, the same here in r²SCAN, LAK and HSE06, and η here in r²SCAN", "rows": ["Zn 68 (3 O and 1 H, was 4 O) 1.65 -12.9 -11.1 -11.1 -11.5 0.49", "O 150 (In2Zn3) 2.76 2.65 2.82 2.68 2.95 0.30", "Zn 61 (5 O) 2.78 -22.5 -22.9 -23.3 -23.7 0.68", "O 146 (In2Zn, was In3Zn) 2.89 1.03 2.10 1.90 2.24 0.65", "O 78 (InZn3) 2.89 2.51 -2.01 -1.92 -2.11 0.82", "O 126 (InZn3) 2.91 1.13 1.09 1.01 1.16 0.87", "O 149 (In2Zn2) 2.97 -2.69 2.73 2.53 2.90 0.91", "O 101 (Zn4) 2.99 -2.14 -1.53 -1.47 -1.57 0.54", "Zn 45 (4 O) 3.01 26.3 27.6 28.2 28.0 0.23", "Zn 65 (4 O) 3.10 29.6 31.7 32.1 32.0 0.57", "O 105 (InZn3) 3.21 1.63 1.41 1.33 -1.52 0.98", "O 95 (In2Zn2) 3.26 1.52 1.72 1.60 1.83 0.69", "O 159 (In2Zn2) 3.27 -3.27 -4.12 -3.83 -4.30 0.43", "Zn 39 (4 O) 3.41 24.5 21.4 21.7 21.3 0.31", "In 7 (6 O) 3.61 -63 -85 -85 -91 0.42", "O 136 (In3Zn) 3.76 2.83 1.22 1.19 1.33 0.57", "O 117 (InZn3) 3.83 -1.73 -1.74 -1.60 -1.77 0.52", "In 25 (6 O) 3.90 137 65 64 68 0.84"]}, "run_times": ["r²SCAN ground state, with core levels and field gradients, in VASP, 2 runs (162 atoms): 437 to 634 s each on 16 vCPUs (AMD EPYC, Intel Xeon).", "LAK ground state, with core levels and field gradients, in VASP (162 atoms): 686 s on 16 vCPUs (AMD EPYC).", "HSE06 ground state, with core levels and field gradients, in VASP (162 atoms): 2,432 s on 16 vCPUs (AMD EPYC)."]}